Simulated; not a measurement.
{"formula": "CuPH2Se4", "space_group": "P1", "property": "relaxed structure and formation energy", "method": {"name": "r²SCAN", "program": "dft", "known_error": "On compounds other than oxides and halides in our tests, it missed measured formation enthalpies by 0.06 eV per atom and volumes by 1.6% on average. Its competing phases and elements may have used any of our builds. Put on one zero, their energies agreed within 0.13 meV per atom in nine of ten, but about one magnetic run in fifty ended in another state."}, "notes": ["The hull is built from a list of measured and predicted phases of these elements, in the same method. Most of those were relaxed by a learned potential and then loosely by DFT, which in a few left the potential's cell as it was.", "In our tests the cohesive energies of 22 transition metals missed by 0.4 eV per atom on average, and a compound carries its elements' errors in proportion.", "The formation energy leaves out zero-point energy, which matters with so much hydrogen.", "A label such as H1 counts that element's sites, in the structure's order.", "Our list of phases has no other structure of this formula, so none was compared.", "r²SCAN puts Cu's and Ag's filled d levels too high, so such a compound's gap is typically 0.6 to 1.1 eV too narrow, and can close."], "structure": {"cell": {"a": 5.676, "b": 5.861, "c": 6.384, "alpha": 115.35, "beta": 115.17, "gamma": 91.23}, "sites": [["Cu", "1a", 0, 0, 0], ["P", "1a", 0.7617, 0.2464, 0.5061], ["H", "1a", 0.318, -0.0162, 0.4915], ["H", "1a", 0.647, 0.5317, 0.9207], ["Se", "1a", 0.1128, 0.1819, 0.7743], ["Se", "1a", 0.3836, 0.8997, 0.2695], ["Se", "1a", 0.6332, 0.6109, 0.725], ["Se", "1a", 0.8195, 0.325, 0.2283]], "relaxed_in": "r²SCAN", "before_relaxation": {"source": "a calculated one from the Alexandria database", "space_group": "P1", "cell": {"a": 5.783, "b": 6.02, "c": 6.389, "alpha": 114.92, "beta": 115.73, "gamma": 91.49}, "sites": [["Cu", "1a", 0, 0, 0], ["P", "1a", 0.752, 0.2426, 0.506], ["H", "1a", 0.3053, 0.0094, 0.5116], ["H", "1a", 0.6645, 0.5426, 0.9318], ["Se", "1a", 0.1141, 0.191, 0.7826], ["Se", "1a", 0.374, 0.9076, 0.2881], ["Se", "1a", 0.637, 0.6107, 0.723], ["Se", "1a", 0.7868, 0.2954, 0.2017]]}}, "values": {"formation_energy_eV_per_atom": -0.074, "energy_above_hull_meV_per_atom": 24, "cohesive_energy_eV_per_atom": 2.83, "band_gap_eV": 1.46, "gap_is_direct": false, "least_direct_gap_eV": 1.59, "density_g_per_cm3": 4.07, "volume_Å3_per_atom": 21.03, "magnetic_order": "none", "dimensions_of_bonding": 3, "is_polar": true, "nearest_neighbours_Å": {"H–Se": 1.48, "P–Se": 2.16, "Cu–Se": 2.39}, "neighbours": {"Cu": "4 Se (1 at 2.39, 2 at 2.40 and 1 at 2.42 Å) [CuSe₄ tetrahedron, angles 103 to 117°]", "P": "4 Se (1 at 2.16, 1 at 2.17 and 2 at 2.33 Å)", "H1": "1 Se at 1.50 Å, facing 1 Se at 2.45 Å (Se–H···Se 162°)", "H2": "1 Se at 1.48 Å, facing 1 Se at 2.59 Å (Se–H···Se 158°)", "Se1 and Se4": "1 P at 2.16 to 2.17 Å and 1 Cu at 2.39 to 2.40 Å (P–Se–Cu 111°)", "Se2 and Se3": "1 H at 1.48 to 1.50 Å, 1 P at 2.33 Å and 1 Cu at 2.40 to 2.42 Å (P–Se–Cu 110 to 112°)"}, "lowest_mixture_of_other_formulas": [{"formula": "Cu2PSe4", "space_group": "I-42m", "share_of_atoms": 0.438, "formation_energy_eV_per_atom": -0.176, "structure_is_from": "OQMD"}, {"formula": "H2Se", "space_group": "Pbcm", "share_of_atoms": 0.375, "formation_energy_eV_per_atom": -0.017, "structure_is_by_analogy": true}, {"formula": "P2Se7", "space_group": "P-1", "share_of_atoms": 0.113, "formation_energy_eV_per_atom": -0.056, "structure_is_by_analogy": true}, {"formula": "PSe", "space_group": "P2_1/c", "share_of_atoms": 0.075, "formation_energy_eV_per_atom": -0.102, "structure_is_from": "the Materials Project"}], "energy_above_that_mixture_meV_per_atom": 24}, "notes_on_the_results": {"notes": ["DFT reaches this structure both by itself and after a learned potential has taken the relaxation's first steps. No distortion of lower symmetry was looked for, except any that an order of spins or orbitals brings, so the crystal may be unstable against one.", "Through its 4 Se, Cu shares corners with 4 P. Through its 4 Se, P shares corners with 4 Cu.", "The formation energy is relative to fcc Cu, black P (measured enthalpies usually start from red P or else from white P, which lies higher), H₂ molecules and trigonal Se.", "No moments survive from a start with parallel spins.", "The band gap is indirect, from the zone-boundary point k = (0.5, 0.5, −0.5) to a point near k = (−0.54, 0.38, 0.19). The least direct gap lies at a point near k = (−0.54, 0.45, 0.12). Here k is in the reciprocal axes of the conventional cell."]}, "run_times": {"relaxation_and_ground_state": ["The learned potential PET-MAD, first guess at the structure, which DFT may not use (8 atoms): 8 s on 4 vCPUs (Intel Xeon).", "r²SCAN single point, 2 runs (8 atoms, 4×4×4 k-mesh, spin-polarised): 25 to 26 s each on 4 vCPUs (Intel Xeon).", "r²SCAN single point (8 atoms, 280 k-points): 19 s on 16 vCPUs (Intel Xeon).", "r²SCAN relaxation (8 atoms, 4×4×4 k-mesh, 9 steps): 13 s on 16 vCPUs (Intel Xeon).", "r²SCAN relaxation (8 atoms, 36 k-points, 9 steps): 21 s on 4 vCPUs (Intel Xeon).", "r²SCAN single point with band energies (8 atoms, 4×4×4 k-mesh, bands at 247 k-points): 11 s on 16 vCPUs (Intel Xeon).", "r²SCAN single point with band energies, 2 runs (8 atoms, 4×4×4 k-mesh): 11 s (bands at 15 k-points) and 20 s (bands at 46 k-points) on 4 vCPUs (Intel Xeon).", "Together these used 19 vCPU-minutes."]}}